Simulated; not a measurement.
{"formula": "CoIr", "space_group": "P4/mmm", "property": "plasma frequency and Fermi velocity", "method": {"name": "r²SCAN", "program": "The DFT code and BoltzTraP2 26.3.1", "known_error": "In our tests on 28 metals, its plasma frequencies missed the measured ones by 13% in the median and were mostly too high, most of all in the magnets Fe and FeSn, at 1.7 and 2.6 times the measured."}, "notes": ["BoltzTraP2 interpolated the bands from 355 irreducible k-points. The sums over the Fermi surface are at 300 K, without spin–orbit coupling. The plasma frequency is Drude's, unscreened. All electrons are taken to have one mean free path λ, which isn't calculated. Correlations that make electrons heavier are left out.", "These are the figures of the magnetic order that is given, and can change much with that order.", "The remaining notes are on the crystal's structure and ground state.", "r²SCAN puts the magnetic metals Cr, Fe and Co too low in energy beside many of their compounds, so one that has been made can seem unstable, most of all where that element is among its competing phases.", "r²SCAN can give a metal moments that are too large, or that the real one lacks, and can choose the wrong order."], "caution": "The crystal's structure or ground state is in some doubt; see the notes after the results.", "values": {"plasma_frequency_eV": 6.08, "rms_fermi_velocity_1e5_m_per_s": 4.27, "resistivity_times_mean_free_path_1e-16_ohm_m2": 6.3, "lowest_plasma_frequency_eV": 4.76, "highest_plasma_frequency_eV": 6.64, "resistivity_times_mean_free_path_along_best_axis_1e-16_ohm_m2": 5.26, "resistivity_times_mean_free_path_along_worst_axis_1e-16_ohm_m2": 10.4}, "structure": {"cell": {"a": 2.677, "c": 3.523}, "sites": [["Co", "1a", 0, 0, 0], ["Ir", "1d", 0.5, 0.5, 0.5]], "relaxed_in": "r²SCAN", "starting_structure": "a calculated one from the Alexandria database"}, "ground_state": {"method": "r²SCAN", "program": "dft", "energy_above_hull_meV_per_atom": 67, "magnetic_order": "antiferromagnetic"}, "notes_on_the_results": {"notes": ["The plasma frequency is 6.64 eV in the ab plane and 4.76 along c, with a root mean square of 6.08. On their own k-mesh, these sums have 0.98 states per eV and atom at the Fermi level.", "The resistivity times λ is 5.26 × 10⁻¹⁶ Ω m² in the ab plane and 10.4 along c, with a harmonic mean of 6.30.", "The remaining notes are on the crystal's structure and ground state.", "Another structure of this formula, one from the Materials Project in space group P-6m2, lies 56 meV per atom below the crystal."]}, "run_times": {"this_property": ["r²SCAN single point with band energies (4 atoms, 4,056 k-points, bands at 147 k-points, spin-polarised): 67 s on 4 vCPUs (Intel Xeon).", "r²SCAN single point with band energies, 2 runs (4 atoms, 4,056 k-points, spin-polarised): 17 s (bands at 355 k-points) and 22 s (bands at 320 k-points) on 16 vCPUs (Intel Xeon).", "BoltzTraP2, band interpolation and Boltzmann transport, 2 runs (4 atoms, 18 bands): 15 s (147 irreducible k-points) and 15 s (355 irreducible k-points) on 4 vCPUs (AMD EPYC).", "Together these used 17 vCPU-minutes."]}}